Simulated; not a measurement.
{"formula": "PbCdMnCl6", "space_group": "P-31c", "property": "band gap", "method": {"name": "HSE06, without phonons or spin–orbit coupling, but for the values that name the coupling", "program": "dft", "known_error": "In our tests on 44 magnetic insulators of 3d metals, HSE06 missed the measured gap, mostly an edge of absorption, by 0.7 eV on average, and was usually too wide."}, "notes": ["HSE06's band edges were sought on its k-mesh, at points where the ground state's bands lie at or near their edges, and where its own levels pointed to a narrower gap. So a place that symmetry doesn't fix is usually taken from those bands, and is only rough.", "Excitations within a partly filled d shell can absorb light far below this gap.", "That is with the moments along c, and is only an estimate, since a magnet's band edges may be other states in the two methods.", "Coordinates of k are in the reciprocal axes of the conventional cell.", "The remaining notes are on the crystal's structure and ground state.", "r²SCAN+U+rVV10 can choose the wrong magnetic order, or give one to a crystal that really has none."], "structure": {"cell": {"a": 6.637, "c": 12.324}, "sites": [["Pb", "2b", 0, 0, 0], ["Cd", "2c", "1/3", "2/3", 0.25], ["Mn", "2d", "2/3", "1/3", 0.25], ["Cl", "12i", 0.0098, 0.3656, 0.6318]], "relaxed_in": "r²SCAN+U+rVV10 (U = 1.7 eV on Mn)", "starting_structure": "a calculated one from the Alexandria database"}, "values": {"band_gap_eV": 4.41, "gap_type": "indirect, but nearly direct", "valence_top_at": "near k = (0.33, 0.33, 0.33)", "conduction_bottom_at": "Γ", "least_direct_gap_eV": 4.44, "least_direct_gap_at": "H", "band_gap_with_spin_orbit_eV": 3.69, "sizes_of_the_largest_moments_within_atomic_spheres_μB": {"Mn": 4.5}}, "ground_state": {"method": "r²SCAN+U+rVV10", "program": "dft", "energy_above_hull_meV_per_atom": 23, "band_gap_eV": 3.76, "band_gap_with_spin_orbit_eV": 3.04, "magnetic_order": "antiferromagnetic"}, "notes_on_the_results": {"notes": ["The gap with spin–orbit coupling is HSE06's, less the 0.72 eV that the coupling takes from the gap in r²SCAN+U+rVV10 on this structure."]}, "run_times": {"this_property": ["HSE06 single point with band energies (18 atoms, 12 k-points, bands at 6 k-points, spin-polarised): 3.2 min on 16 vCPUs (Intel Xeon)."]}}